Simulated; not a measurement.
{"formula": "Ra2H2Po", "space_group": "I4/mmm", "property": "Bader charges", "method": {"name": "r²SCAN+rVV10, with Bader's analysis of the density", "program": "our DFT code", "known_error": "In our tests on over 100 crystals, our DFT code's and VASP's mean charges of an element differed by 0.01 e in the median, and by about 0.3 e at most, in perchlorates, where our DFT code's match a calculation with all the electrons."}, "notes": ["A Bader charge is not an oxidation state: in a salt it's usually smaller, and in an alloy it also counts how the atoms share the space.", "Our own script averages the atoms' charges, and gives any maximum of the density on a bond between two like atoms of a non-metal or metalloid to those atoms.", "The values leave out spin–orbit coupling.", "The remaining notes are on the crystal's structure and ground state.", "Nearly all the compounds of Po and Ra from which the hull is built are copies of like elements' compounds, so a missing competing phase is likelier than usual.", "Without spin–orbit coupling, the gap in r²SCAN+rVV10 of a compound of Pb, Bi or Po can be far wider than the real one, as it is in PbTe and Bi₂Te₃.", "With spin–orbit coupling a gap in r²SCAN+rVV10 is usually too narrow, so it needn't be nearer the real one than the gap without."], "structure": {"cell": {"a": 4.577, "c": 14.289}, "sites": [["Ra", "4e", 0, 0, 0.357], ["H", "4d", 0, 0.5, 0.25], ["Po", "2a", 0, 0, 0]], "relaxed_in": "r²SCAN+rVV10", "starting_structure": "a guess, made by putting other elements into another crystal's structure, with its cell estimated from like compounds, by learned potentials and a fit to DFT's volumes"}, "values": {"mean_charges_e": {"Ra": 1.42, "H": -0.74, "Po": -1.37}, "mean_basin_volumes_Å3": {"Ra": 32.8, "H": 14.3, "Po": 55.5}}, "ground_state": {"method": "r²SCAN+rVV10", "program": "our DFT code", "energy_above_hull_meV_per_atom": 0, "magnetic_order": "none"}, "run_times": {"this_property": ["Our DFT code, r²SCAN+rVV10 single point with Bader charges (5 atoms, 243 k-points): 11 s on 4 vCPUs (Intel Xeon)."]}}